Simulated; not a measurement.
{"formula": "Li2BaSb2", "space_group": "I4/mmm", "property": "band gap", "method": {"name": "HSE06, without phonons or spin–orbit coupling, but for the values that name the coupling", "program": "dft", "known_error": "In our tests on 27 semiconductors to which it gave under 1 eV, HSE06 missed the measured gap by 0.2 eV on average."}, "notes": ["HSE06's band edges were sought on its k-mesh, at points where the ground state's bands lie at or near their edges, and where its own levels pointed to a narrower gap. So a place that symmetry doesn't fix is usually taken from those bands, and is only rough.", "The change that spin–orbit coupling makes to the gap is from HSE06 made self-consistent with it.", "The gap with the coupling is the one to compare with measurement.", "In our tests on 16 gaps under 4 eV, HSE06 with the coupling was 0.2 eV narrower than measured on average, and it can be 1 eV narrower in an ionic crystal.", "Coordinates of k are in the reciprocal axes of the conventional cell."], "structure": {"cell": {"a": 4.795, "c": 11.654}, "sites": [["Li", "4d", 0, 0.5, 0.25], ["Ba", "2a", 0, 0, 0], ["Sb", "4e", 0, 0, 0.3769]], "relaxed_in": "r²SCAN+rVV10", "starting_structure": "a calculated one from the Open Quantum Materials Database"}, "values": {"band_gap_eV": 0.26, "gap_type": "indirect", "valence_top_at": "near k = (0.26, 0, 1)", "conduction_bottom_at": "zone-boundary point k = (0.5, 0.5, 0.5)", "least_direct_gap_eV": 0.83, "least_direct_gap_at": "zone-boundary point k = (0, 0, 1)", "band_gap_with_spin_orbit_eV": 0.14, "least_direct_gap_with_spin_orbit_eV": 0.62}, "ground_state": {"method": "r²SCAN+rVV10", "program": "dft", "energy_above_hull_meV_per_atom": 0, "band_gap_eV": 0.08, "band_gap_with_spin_orbit_eV": 0.0, "magnetic_order": "none"}, "run_times": {"this_property": ["HSE06 single point with band energies, 3 runs (5 atoms): from 8 s (32 k-points, bands at 2 k-points) to 22 s (147 k-points, bands at 6 k-points) on 16 vCPUs (Intel Xeon), summing to 43 s.", "HSE06+SOC single point with band energies (5 atoms, 32 k-points, bands at 2 k-points): 18 s on 16 vCPUs (AMD EPYC).", "Together these used 16 vCPU-minutes."]}}